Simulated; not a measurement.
{"formula": "KW3Cl9", "space_group": "P-31m", "property": "magnetic ground state among collinear orders", "method": {"name": "r²SCAN+U (U = 3 eV on W)", "program": "dft", "known_error": "On oxides and halides with a U in our tests, it told rightly whether a magnet has a net moment or is an antiferromagnet in 158 of 184, missed measured ordered moments by 0.3 μB on average, and gave an order to 10 of 11 that really have none. Its competing phases and elements may have used one too. Put on one zero, their energies agreed within 0.13 meV per atom in nine of ten, but about one magnetic run in fifty ended in another state."}, "notes": ["The moments are spins alone, and a site's is that within a sphere whose radius is about 0.4 of its atom's shortest bond. That holds only a third to three quarters of a 4d or 5d ion's spin.", "The values with spin–orbit coupling rest on a further run, with no atom moved and the spins started along c. All the others leave it out.", "The gap in r²SCAN+U may be too narrow, but a U on Mo or W can also open a gap in a crystal that is really a metal.", "The magnetic orders were compared without spin–orbit coupling, which is strong on W, and can change which is lowest."], "caution": "Some of these results are doubtful; see the notes after them.", "structure": {"cell": {"a": 9.466, "c": 8.687}, "sites": [["K", "2c", "1/3", "2/3", 0], ["W", "6k", 0.1908, 0, 0.3531], ["Cl", "6j", 0.2091, 0.7909, 0.5], ["Cl", "6k", 0.2091, 0, 0.8229], ["Cl", "6k", 0.4004, 0, 0.191]], "relaxed_in": "r²SCAN+U (U = 3 eV on W)", "starting_structure": "a measured one from the Crystallography Open Database"}, "values": {"magnetic_order": "antiferromagnetic", "kind_of_order_is_decided_in_this_method": true, "net_moment_μB_per_formula_unit": 0.0, "site_moments_μB": {"W": [1.58, -1.58, 1.51, -1.51]}, "with_spin_orbit": {"sizes_of_spin_moments_μB": {"W": 1.52}}, "without_it_on_the_same_k_points": {"sizes_of_spin_moments_μB": {"W": 1.56}}, "list_of_orders": [{"order": "the ground state's order (spins opposed in 2/3 of the W–W pairs at 3.13 Å, 1/3 at 4.42 Å and 5/9 at 6.39 Å)", "energy_meV_per_magnetic_atom": -409}, {"order": "spins opposed in 2/3 of the W–W pairs at 3.13 Å, none at 4.42 Å and 2/9 at 6.39 Å", "energy_meV_per_magnetic_atom": -380}, {"order": "spins opposed in 2/3 of the W–W pairs at 3.13 Å, none at 4.42 Å and 4/9 at 6.39 Å", "energy_meV_per_magnetic_atom": -379}, {"order": "spins opposed in half of the W–W pairs at 3.13 Å, all at 4.42 Å and 5/9 at 6.39 Å", "energy_meV_per_magnetic_atom": -166}, {"order": "parallel spins (0.7 μB on W)", "energy_meV_per_magnetic_atom": 0}]}, "ground_state": {"method": "r²SCAN+U", "program": "dft", "energy_above_hull_meV_per_atom": 140}, "notes_on_the_results": {"notes": ["By their coarse meshes of k-points, the list's energies can be several meV off.", "Its volume ends 6% larger than in the measured structure from which it began, which is beyond the usual error.", "An estimate puts this formula's other structure higher. It rests on a stored DFT result in the DFT code's r²SCAN+U.", "The lowest calculated mixture of competing phases rests on the fitted energy of W, with which that metal's compounds are usually off by 0.1 eV for each of its atoms, and seldom by over 0.3. Alloys and other metal-rich compounds of W are left out in r²SCAN+U, and one of them might lower the mixture.", "Spins are opposed in 2/3 of the W–W pairs at 3.13 Å and in 1/3 at 4.42 Å.", "This is the lowest state found from 25 collinear starts. The list's distances and energies, per W, are from rougher runs with fewer k-points, on one structure close to the final one. With the two compared states relaxed and with the full k-points, this state lies 215 meV per W below parallel spins. The list leaves out further states, from −156 up.", "In its magnetic order, a distortion shifts atoms by up to 0.09 Å, which is averaged out in the structure that is given. Before that averaging, W has 5 Cl (1 at 2.42, 3 at 2.44 and 1 at 2.45 Å).", "The electrons with a U may settle in several states, and this is the lowest that a search found in this cell.", "A U works against bonds between atoms of Mo or W, and favours moments in their place: in our tests with r²SCAN, it removed the pairs of MoO₂'s measured structure, and took the real La₂Mo₂O₇ from 9 to 67 meV per atom above the hull. Here such atoms have moments and lie near enough to bond, so those moments, the structure and any gap may be false, and the crystal may seem more stable than it is."]}}